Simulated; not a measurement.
{"formula": "Ta3Ru2Pt", "space_group": "Cmmm", "property": "electric field gradients and quadrupole couplings", "method": {"name": "r²SCAN", "program": "dft", "known_error": "In our tests on 74 crystals, 83 quadrupole couplings of various elements lay typically 10% from the measured ones, and within 25% four times in five, though small ones can be far off."}, "notes": ["Spin–orbit coupling is left out, which can move the gradients at and beside Ta and Pt. In our tests it moved some heavy elements' by next to nothing, and Bi's in Bi₂Se₃ by over half."], "caution": "Some of these results are doubtful; see the notes after them.", "values": {"sites": null}, "structure": {"cell": {"a": 4.147, "b": 12.46, "c": 7.402}, "sites": [["Ta", "4k", 0, 0, 0.2418], ["Ta", "8n", 0, 0.3345, 0.2366], ["Ru", "2b", 0.5, 0, 0], ["Ru", "2c", 0.5, 0, 0.5], ["Ru", "4i", 0, 0.1668, 0], ["Pt", "4j", 0, 0.1681, 0.5]], "relaxed_in": "r²SCAN", "starting_structure": "a calculated one from the Alexandria database"}, "ground_state": {"method": "r²SCAN", "program": "dft", "energy_above_hull_meV_per_atom": 97, "magnetic_order": "none"}, "notes_on_the_results": {"notes": ["The gradients are for atoms at rest. Vzz is the tensor's principal value of largest size, in 10²¹ V/m², and η its asymmetry. A site's number counts its element's sites in the structure's order. None is given as a value, since a gradient at Pt didn't settle.", "The gradient at Pt didn't settle, since its Vzz of about +0.33 changes by 0.19 on a coarser mesh of k-points.", "Vzz at other sites: Ta1 +4.92, Ta2 +3.44, Ru1 +4.27, Ru2 −2.22, Ru3 +3.15.", "At another element's site that isn't called unsure, a coarser mesh of k-points may change the gradient by up to a quarter, or by 0.04 × 10²¹ V/m² where it is small."]}, "run_times": {"this_property": ["r²SCAN single point with electric field gradients, 2 runs (12 atoms, 800 eV cutoff): 30 s (480 k-points) and 1.8 min (900 k-points) on 16 vCPUs."]}}